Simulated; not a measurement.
{"material": "amorphous La₅₃Al₃₁Ti₁₆ oxide", "family": "optical oxide films and glasses", "design": {"base": "La", "second": "Al", "second_percent": 31, "third": "Ti", "third_percent": 16, "fourth": null, "fourth_percent": 0}, "nominal_atomic_percent": {"Al": 12.02, "La": 20.54, "O": 61.24, "Ti": 6.2}, "method": "One cell of this glass, which learned potentials quenched from the melt and DFT then relaxed. One cell's values scatter about the glass's. Springs kept the hot anions from pairing. So fast a quench leaves more disorder than a real glass has, and the composition may really crystallise or unmix. VASP then calculated the cells in r²SCAN+rVV10 at one k-point, without spin. A learned potential proposes how the ions follow a strain or a field, and directions in which it slides are pinned. That can leave one cell's modulus a fifth too high. The moduli are Voigt's averages, an upper bound. Neighbours are counted within 1.32 times the cation's usual distance to its three nearest anions, and their means are over the cations. The mean bond length averages each kind of bond's median. The formation energy is from the elements' crystals and molecules, with no correction. The electrons' responses are plain r²SCAN's. The spectrum is of independent electrons on a finer mesh, with the empty bands raised by HSE06's shift. Tauc's line is fitted where α is 30,000 to 200,000 per cm, and no gap is given where it ends well below the cells' lowest transitions. The index is at 633 nm, from ε∞ in a finite field, with that spectrum's dispersion.", "check_against_measurements": {"summary": "Against measurements on dense films and bulk glasses of oxides and oxynitrides, this method's mean error, and its root-mean-square error in a change, were: density 1% low and 5% (45 cases); Young's modulus 18% low and 21% (29 cases); index 1% high and 3% (34 cases); dielectric constant κ 3% low and 37% (76 cases); Tauc gap 13% low and 23% (31 cases, and 1 with no value). Over amorphous materials of all sorts, they were 1% high and 2% for 50 bond lengths, and 1% high and 13% for 53 coordination numbers. No formation energy or thermal conductivity was compared.", "properties": {"density": {"bar": "met", "least_change_taken_as_resolved": "12%"}, "Young's modulus": {"bar": "missed, with an error in a change of 21% (23% among films), against a bar of 11% and 64% for predicting no change", "least_change_taken_as_resolved": "26%"}, "refractive index": {"bar": "missed, with an error in a change of 4.1% among films, against a bar of 3.5% and 19% for predicting no change", "least_change_taken_as_resolved": "7%"}, "dielectric constant κ": {"bar": "missed, with an error in a change of 37% (45% among films), against a bar of 15% and 90% for predicting no change", "least_change_taken_as_resolved": "57%"}, "Tauc gap": {"bar": "missed, with an error in a change of 23%, against a bar of 9% and 39% for predicting no change", "least_change_taken_as_resolved": "26%"}, "mean bond length": {"bar": "missed, with an error in a change of 2.7% among films, against a bar of 2% and 22% for predicting no change", "least_change_taken_as_resolved": "4%"}, "mean coordination number": {"bar": "missed, with an error in a change of 13% (15% among films), against a bar of 10% and 69% for predicting no change", "least_change_taken_as_resolved": "17%"}}}, "known_limit": "In the comparison with measurements, five of nine films with much La or Zr had a calculated κ of 1.6 to 1.8 times the measured one, though two of LaLuO₃ had a third too little. So a rise in κ that comes from adding either may not be real.", "atoms_in_the_cell": {"Al": 12, "La": 20, "O": 60, "Ti": 6}, "density_g_per_cm3": 5.252, "youngs_modulus_gpa": 98.873, "mean_coordination": 5.921, "mean_bond_length_angstrom": 2.273, "formation_energy_ev_per_atom": -3.554, "static_dielectric_constant": 21.885, "refractive_index": 2.007, "tauc_gap_ev": 4.71, "bulk_modulus_gpa": 85.61, "shear_modulus_gpa": 37.809, "electronic_dielectric_constant": 3.905, "hse06_gap_between_levels_at_gamma_ev": 4.138, "failures": [], "structure_from_the_learned_potential": {"cubic_cell_side_angstrom": 11.141, "positions_angstrom": {"Al": [[7.915, 6.539, 2.055], [5.813, 9.016, 1.51], [0.059, 10.558, 8.191], [6.449, 8.249, 9.965], [0.748, 7.711, 9.121], [5.122, 11.113, 10.268], [2.66, 8.57, 3.019], [1.091, 6.338, 0.746], [2.917, 0.505, 8.254], [8.393, 2.641, 5.535], [0.83, 0.256, 2.136], [9.627, 10.972, 5.696]], "La": [[8.113, 0.68, 8.45], [8.458, 0.703, 2.197], [0.13, 3.137, 7.689], [9.654, 4.837, 10.8], [8.746, 7.804, 7.656], [1.759, 6.424, 5.827], [11.122, 3.645, 3.151], [6.889, 3.584, 2.818], [3.64, 3.348, 7.297], [6.273, 3.269, 10.388], [5.425, 6.429, 5.185], [4.716, 9.434, 6.966], [4.229, 6.339, 1.594], [3.79, 6.116, 9.086], [2.066, 0.506, 5.102], [2.488, 2.985, 11.104], [10.583, 8.69, 3.738], [2.49, 9.665, 11.102], [4.568, 0.813, 2.465], [9.762, 9.002, 0.153]], "O": [[3.898, 7.267, 6.859], [10.627, 0.978, 8.824], [3.806, 7.347, 3.669], [9.727, 10.092, 7.263], [6.527, 10.207, 2.556], [6.375, 8.606, 5.256], [10.469, 10.465, 2.067], [9.117, 4.064, 6.31], [8.036, 5.668, 3.641], [6.678, 2.784, 6.1], [6.669, 1.93, 1.23], [4.714, 10.701, 4.689], [6.443, 7.462, 1.95], [2.163, 4.673, 3.218], [9.233, 1.387, 6.366], [8.199, 3.046, 8.925], [11.116, 10.803, 4.876], [0.945, 0.651, 0.359], [3.89, 10.448, 9.145], [0.208, 9.409, 9.52], [8.859, 2.704, 3.845], [7.671, 5.045, 1.037], [0.161, 7.309, 7.562], [7.567, 6.028, 6.418], [1.245, 1.686, 3.022], [8.54, 10.376, 4.433], [6.031, 9.715, 10.984], [3.941, 0.568, 0.271], [9.85, 2.385, 1.098], [0.008, 6.91, 10.548], [1.644, 10.734, 7.458], [2.417, 7.902, 9.584], [4.087, 3.067, 1.99], [6.096, 1.129, 9.461], [8.169, 8.004, 10.134], [4.07, 8.906, 1.613], [6.433, 8.737, 8.287], [6.539, 1.24, 3.97], [5.164, 4.978, 3.345], [9.084, 0.244, 10.817], [4.061, 0.919, 6.939], [1.661, 7.759, 1.652], [2.177, 10.335, 2.587], [8.807, 5.637, 8.716], [5.289, 7.078, 10.547], [9.408, 7.53, 5.387], [4.164, 3.785, 9.867], [6.634, 11.094, 6.343], [11.138, 5.133, 1.398], [9.295, 7.59, 1.921], [1.575, 8.414, 4.463], [0.074, 3.159, 10.143], [1.55, 2.459, 6.142], [6.004, 4.697, 8.241], [10.853, 5.382, 4.775], [1.956, 4.829, 7.815], [2.368, 1.973, 8.935], [4.073, 2.207, 4.595], [2.516, 5.491, 0.138], [3.678, 4.787, 5.468]], "Ti": [[10.562, 1.468, 10.774], [7.732, 4.574, 7.73], [9.093, 5.776, 5.152], [6.652, 10.165, 4.512], [5.563, 1.316, 5.565], [3.639, 3.895, 3.747]]}}, "structure_relaxed_by_dft": {"cubic_cell_side_angstrom": 11.12, "positions_angstrom": {"Al": [[7.892, 6.509, 2.109], [5.771, 8.986, 1.478], [0.022, 10.518, 8.145], [6.413, 8.35, 9.925], [0.685, 7.614, 9.094], [5.041, 0.042, 10.203], [2.687, 8.532, 3.025], [1.085, 6.296, 0.817], [2.868, 0.533, 8.176], [8.419, 2.686, 5.592], [0.854, 0.219, 2.061], [9.572, 10.968, 5.656]], "La": [[8.064, 0.645, 8.458], [8.446, 0.658, 2.166], [0.247, 3.139, 7.651], [9.678, 4.742, 10.901], [8.761, 7.811, 7.704], [1.937, 6.275, 5.658], [0.071, 3.553, 3.353], [6.927, 3.533, 2.879], [3.938, 3.357, 7.434], [6.289, 3.28, 10.449], [5.555, 6.386, 5.182], [4.671, 9.423, 6.903], [4.275, 6.255, 1.609], [3.789, 6.141, 9.063], [2.016, 0.556, 5.023], [2.445, 2.991, 0.003], [10.64, 8.622, 3.769], [2.503, 9.583, 11.054], [4.529, 0.841, 2.42], [9.799, 8.952, 0.204]], "O": [[3.974, 7.217, 6.838], [10.6, 0.955, 8.795], [3.795, 7.254, 3.673], [9.685, 10.061, 7.206], [6.494, 10.18, 2.51], [6.334, 8.594, 5.241], [10.462, 10.416, 2.08], [9.143, 4.096, 6.384], [7.953, 5.686, 3.726], [6.656, 2.812, 5.989], [6.63, 1.917, 1.229], [4.691, 10.667, 4.635], [6.438, 7.453, 1.95], [2.174, 4.734, 3.465], [9.163, 1.37, 6.401], [8.199, 3.028, 8.958], [11.063, 10.8, 4.821], [0.916, 0.514, 0.269], [3.82, 10.466, 9.091], [0.14, 9.315, 9.432], [8.887, 2.704, 3.902], [7.648, 5.01, 1.1], [0.022, 7.131, 7.589], [7.611, 6.046, 6.513], [1.384, 1.698, 2.8], [8.483, 10.401, 4.388], [5.907, 9.768, 10.958], [3.855, 0.637, 0.228], [9.853, 2.318, 1.105], [0.017, 6.836, 10.578], [1.584, 10.767, 7.381], [2.366, 7.877, 9.501], [4.054, 3.175, 1.952], [6.003, 1.205, 9.382], [8.13, 8.159, 10.142], [4.035, 8.85, 1.637], [6.417, 8.876, 8.263], [6.505, 1.221, 3.909], [5.218, 4.947, 3.354], [9.044, 0.204, 10.786], [3.997, 0.957, 6.859], [1.588, 7.753, 1.702], [2.181, 10.294, 2.594], [8.669, 5.663, 8.916], [5.266, 7.157, 10.512], [9.281, 7.616, 5.352], [4.17, 3.815, 9.913], [6.585, 11.101, 6.31], [0.101, 5.0, 1.471], [9.313, 7.497, 1.947], [1.65, 8.404, 4.514], [0.097, 3.126, 10.133], [1.119, 2.557, 5.67], [5.98, 4.644, 8.212], [10.827, 5.529, 4.718], [2.098, 4.768, 7.718], [2.348, 2.046, 8.795], [4.033, 2.162, 4.512], [2.533, 5.508, 0.182], [3.875, 4.692, 5.517]], "Ti": [[10.531, 1.415, 10.726], [7.762, 4.592, 7.822], [9.093, 5.843, 5.184], [6.611, 10.136, 4.449], [5.566, 1.311, 5.507], [3.682, 3.875, 3.785]]}}, "run_times": ["melt and quench on the learned potential PET-MAD-S 1.6 (with VASP's single points, to correct its pressure), 6 runs (98 atoms): 5,707 to 8,133 s each on 4 vCPUs (AMD EPYC).", "r²SCAN+rVV10 relaxation in VASP, 6 runs (98 atoms): 473 to 2,705 s each on 16 vCPUs (AMD EPYC, Intel Xeon).", "r²SCAN response to a field in VASP, 4 runs (98 atoms): 1,675 to 3,136 s each on 16 vCPUs (AMD EPYC, Intel Xeon).", "r²SCAN+rVV10 force constants in VASP, 4 runs (98 atoms): 672 to 1,469 s each on 16 vCPUs (AMD EPYC, Intel Xeon).", "r²SCAN+rVV10 elastic constants in VASP, 5 runs (98 atoms): 1,123 to 2,792 s each on 16 vCPUs (AMD EPYC).", "HSE06 levels in VASP, 4 runs (98 atoms): 302 to 430 s each on 16 vCPUs (AMD EPYC, Intel Xeon).", "r²SCAN optical spectrum in VASP, 4 runs (98 atoms): 718 to 1,896 s each on 16 vCPUs (AMD EPYC).", "r²SCAN+rVV10 elastic constants in VASP, with no result: 2,628 s on 16 vCPUs (AMD EPYC)."]}